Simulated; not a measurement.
{"formula": "Ba3SrRu2O9", "space_group": "C2/c", "property": "effective masses", "method": {"name": "r²SCAN without spin–orbit coupling or phonons, as the bare bands' conductivity masses, averaged over each edge's carriers at 300 K", "program": "The DFT code and BoltzTraP2 26.3.1", "known_error": "We have no test on magnets or on bands as narrow as its electrons' and holes', whose masses depend strongly on the functional, and whose real carriers often hop as small polarons."}, "notes": ["A carrier's mass is the harmonic mean over directions.", "The distance to the next band is the least at one k-point, among the states within 0.1 eV of the edge.", "The moments are held in their order, which a real crystal may have lost at 300 K. Another order, even of nearly the same energy, can halve or double a heavy mass.", "Values are capped at 50 mₑ. A heavier mass is only rough, and the interpolation's noise can make it far too light.", "Coordinates of k are in the reciprocal axes of the conventional cell.", "The remaining notes are on the crystal's structure and ground state.", "r²SCAN can choose the wrong magnetic order, or give one to a crystal that really has none."], "caution": "Some of these results are doubtful; see the notes after them.", "values": {"electron_mass_mₑ": 4.1, "electron_masses_by_direction_mₑ": {"along b": 2.2, "along a": 3.7, "normal to the ab plane": "over 50"}, "electron_density_of_states_mass_mₑ": 7.0, "effective_density_of_conduction_states_at_300_K_per_cm3": 4.7e+20, "conduction_bottom_at": "zone-boundary point k = (0.5, 0.5, −0.5)", "distance_to_the_next_conduction_band_of_its_spin_eV": 0.0, "hole_mass_mₑ": 9.1, "hole_masses_by_direction_mₑ": {"at 26° from a": 7.4, "at 26° from the normal to the ab plane": 9.6, "along b": 11}, "hole_density_of_states_mass_mₑ": 11, "effective_density_of_valence_states_at_300_K_per_cm3": 8.7e+20, "valence_top_at": "zone-boundary point k = (0.5, 0.5, 0)", "distance_to_the_next_valence_band_of_its_spin_eV": 0.0}, "structure": {"cell": {"a": 5.999, "b": 10.322, "c": 15.073, "beta": 92.1}, "sites": [["Ba", "4e", 0, 0.0071, 0.25], ["Ba", "8f", 0.01, 0.3346, 0.6025], ["Sr", "4a", 0, 0, 0], ["Ru", "8f", 0.0224, 0.3333, 0.1608], ["O", "4e", 0, 0.485, 0.25], ["O", "8f", 0.0492, 0.1759, 0.0995], ["O", "8f", 0.1785, 0.4057, 0.4241], ["O", "8f", 0.222, 0.2613, 0.2638], ["O", "8f", 0.2249, 0.0935, 0.8908]], "relaxed_in": "r²SCAN", "starting_structure": "a calculated one from the Materials Project"}, "ground_state": {"method": "r²SCAN", "program": "dft", "energy_above_hull_meV_per_atom": 0, "magnetic_order": "antiferromagnetic"}, "notes_on_the_results": {"notes": ["The conduction band comes within 0.02 eV of its bottom at the zone-boundary point k = (0.5, 0.5, 0) too.", "Electrons, whose edge lies at the zone-boundary point k = (0.5, 0.5, −0.5): 2.16 mₑ along b, 3.66 along a and 430 normal to the ab plane, with a harmonic mean of 4.06. Their band comes within 0.02 eV of that edge at the zone-boundary point k = (0.5, 0.5, 0), where the gap counts as direct. Their density-of-states mass, with all bands and valleys, is 7.02 mₑ. At the edge's own wavevector, the next band of its spin lies 0.05 eV higher. Among the states within 0.1 eV of the edge, that vertical distance falls to zero.", "The gap of these bands, 1.49 eV, is well under HSE06's, 2.81, so their edges may be other states than the real ones, or have other shapes.", "The remaining notes are on the crystal's structure and ground state.", "Without a U, the gap in r²SCAN of a compound with moments on an open d shell can be several times too narrow.", "The ground state leaves out spin–orbit coupling, which is strong on Ru, and can change or remove the moments, and with them the order and any gap."]}, "run_times": {"this_property": ["r²SCAN single point with band energies, 5 runs (30 atoms, 96 k-points, spin-polarised): from 87 s (bands at 39 k-points) to 4.3 min (bands at 320 k-points) on 16 vCPUs (AMD EPYC), summing to 17 min.", "BoltzTraP2, band interpolation and Boltzmann transport (30 atoms, 24 bands, 492 irreducible k-points): 8 s on 4 vCPUs (AMD EPYC).", "Together these used 4.5 vCPU-hours."]}}